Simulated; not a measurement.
{"formula": "LiMnBr3", "space_group": "P2_1/m", "property": "altermagnetism and spin splitting", "method": {"name": "r²SCAN+U+rVV10 (U = 1.7 eV on Mn)", "program": "dft", "known_error": "Its classing of a given order agreed with a second analysis for all 137 antiferromagnets in our tests, so it is as sure as the calculated order and structure."}, "notes": ["The remaining notes are on the crystal's structure and ground state.", "In our tests on five chlorides and bromides, the gap in r²SCAN with a U was up to 1.5 eV too narrow.", "r²SCAN+U+rVV10 can choose the wrong magnetic order, or give one to a crystal that really has none."], "caution": "The crystal's structure or ground state is in some doubt; see the notes after the results.", "values": {"is_altermagnet": false, "largest_spin_moment_within_a_sphere_μB": 4.49}, "structure": {"cell": {"a": 6.812, "b": 3.917, "c": 9.41, "beta": 90.28}, "sites": [["Li", "2e", -0.0775, 0.25, 0.2826], ["Mn", "2e", 0.5856, 0.25, 0.6895], ["Br", "2e", 0.2647, 0.25, 0.4996], ["Br", "2e", 0.5814, 0.25, 0.1712], ["Br", "2e", 0.9104, 0.25, 0.8271]], "relaxed_in": "r²SCAN+U+rVV10 (U = 1.7 eV on Mn)", "starting_structure": "a calculated one from the Alexandria database"}, "ground_state": {"method": "r²SCAN+U+rVV10", "program": "dft", "energy_above_hull_meV_per_atom": 38, "magnetic_order": "antiferromagnetic"}, "notes_on_the_results": {"notes": ["In the calculated order, spins are opposed in all of the Mn–Mn pairs at 3.92 Å and in half at 4.23 Å. The real crystal's pattern can be another.", "It isn't an altermagnet, since a translation takes one spin's atoms to the other's, which makes the two spins' bands the same at every k-point. None of the orders that were searched is one.", "The remaining notes are on the crystal's structure and ground state.", "The crystal's relaxation moved far from the starting structure."]}}